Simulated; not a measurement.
{"material": "amorphous La₀.₇Si₀.₃O₁.₆₅ on 4H-SiC", "family": "amorphous insulators on GaN and silicon carbide", "design": {"channel": "4H-SiC", "host": "La", "guest": "Si", "share": 0.3, "nitrogen": 0}, "what": "one periodic stack of amorphous La₀.₇Si₀.₃O₁.₆₅ and 4H-SiC(0001), with two interfaces", "formula": "La24C120H24O68Si130", "method": "Quenched from the melt with the learned potential PET-MAD, and partly relaxed in r²SCAN with the channel's inner planes held. The barriers use this stack's line-up, HSE06 edges for the channel, and dielectric-dependent PBE0 edges for the vibrating glass. The channel is two mirrored halves, whose backs are capped with hydrogen and face each other across a gap.", "check_against_measurements": {"summary": "Barriers for holes were compared with 18 photoemission values from three groups, mostly of simple oxides on GaN. A change of insulator within one group's values was 0.63 eV off, against 1.03 eV for predicting no change, but among the metal oxides alone it was hardly better than predicting no change. Barriers for electrons failed the same check (1.6 eV off, no better than no change), and oxynitrides, the interface's own dipole and the other properties are unchecked.", "properties": {"barrier for holes": {"bar": "missed, with an error in a change of 0.63 eV, where 0.5 was allowed and predicting no change gives 1.03", "least_change_taken_as_resolved": "0.65 eV"}}, "failed": {"barrier for electrons": "an error in a change of 1.63 eV, against a bar of 0.50 and 1.60 for predicting no change"}}, "known_limit": "Against 12 measured cases on GaN and SiC, ten of this method's conduction edges were within about 0.8 eV, as often high as low. MgO's was about 3 eV too low, and that of an oxide of Al and Ti 1.5 eV too high. So a change in the barrier for electrons between insulators was no better than predicting none.", "caveats": ["By our own rule, a cell is partly crystallised if its cations' strongest Bragg peak is over half a perfect crystal's. Glassy ones have 0.15 to 0.4 of it, and some lie between.", "The hybrid's gaps of these glasses can miss those of real films by about 2 eV either way. Silica's is 9.9 eV against a measured 8.9 (Afanas'ev and Stesmans, 2000), and MgO's barriers on GaN are 2.3 eV for holes and 0.1 for electrons, against a measured 1.2 and 2.8 (Supardan and colleagues, 2019)."], "quench_ps": 13.8, "partly_crystallised": false, "strongest_bragg_peak_of_the_cations": 0.267, "barriers_ev": {"electrons": 1.743, "holes": 1.156}, "r2scan_gap_at_one_k_point_ev": 1.875, "largest_force_left_ev_angstrom": 0.107, "structure_from_learned_potential": {"lattice_angstrom": [[9.228, 5.328, 0.0], [-9.228, 5.328, 0.0], [0.0, 0.0, 45.376]], "sites_fractional": [["Si", 0.9949, 0.4993, 0.604], ["Si", 0.1695, 0.8353, 0.6063], ["Si", 0.0054, 0.0104, 0.6031], ["Si", 0.1682, 0.3391, 0.6056], ["Si", 0.3353, 0.669, 0.6052], ["Si", 0.3349, 0.1698, 0.6043], ["Si", 0.5032, 0.5023, 0.6061], ["Si", 0.671, 0.8358, 0.6036], ["Si", 0.505, 0.0001, 0.6055], ["Si", 0.6663, 0.3303, 0.6039], ["Si", 0.8362, 0.6721, 0.6042], ["Si", 0.8368, 0.1674, 0.5984], ["C", 0.1661, 0.6669, 0.5913], ["C", 0.3372, 0.0017, 0.5915], ["C", 0.1715, 0.1743, 0.59], ["C", 0.3364, 0.5028, 0.5913], ["C", 0.5022, 0.8347, 0.5906], ["C", 0.5019, 0.3353, 0.5908], ["C", 0.6678, 0.6677, 0.5904], ["C", 0.8355, 0.9999, 0.5883], ["C", 0.6666, 0.1657, 0.5893], ["C", 0.8309, 0.5012, 0.5902], ["C", 0.0045, 0.8389, 0.591], ["C", 0.0035, 0.3375, 0.5895], ["Si", 0.1666, 0.6669, 0.5492], ["Si", 0.3339, 1.0, 0.5493], ["Si", 0.1679, 0.1684, 0.5486], ["Si", 0.334, 0.5004, 0.5492], ["Si", 0.4999, 0.8334, 0.5488], ["Si", 0.5002, 0.334, 0.5489], ["Si", 0.6663, 0.6663, 0.5488], ["Si", 0.8335, 0.9996, 0.5474], ["Si", 0.6661, 0.1661, 0.5479], ["Si", 0.8326, 0.5004, 0.5486], ["Si", 0.0011, 0.8343, 0.549], ["Si", 0.001, 0.3342, 0.548], ["C", 0.1667, 0.5, 0.5347], ["C", 0.3333, 0.8333, 0.5347], ["C", 0.1667, 1.0, 0.5347], ["C", 0.3333, 0.3333, 0.5347], ["C", 0.5, 0.6667, 0.5347], ["C", 0.5, 0.1667, 0.5347], ["C", 0.6667, 0.5, 0.5347], ["C", 0.8333, 0.8333, 0.5347], ["C", 0.6667, 1.0, 0.5347], ["C", 0.8333, 0.3333, 0.5347], ["C", 0.0, 0.6667, 0.5347], ["C", 0.0, 0.1667, 0.5347], ["Si", 0.1667, 0.5, 0.493], ["Si", 0.3333, 0.8333, 0.493], ["Si", 0.1667, 1.0, 0.493], ["Si", 0.3333, 0.3333, 0.493], ["Si", 0.5, 0.6667, 0.493], ["Si", 0.5, 0.1667, 0.493], ["Si", 0.6667, 0.5, 0.493], ["Si", 0.8333, 0.8333, 0.493], ["Si", 0.6667, 1.0, 0.493], ["Si", 0.8333, 0.3333, 0.493], ["Si", 0.0, 0.6667, 0.493], ["Si", 0.0, 0.1667, 0.493], ["C", 0.1667, 0.6667, 0.4791], ["C", 0.3333, 0.0, 0.4791], ["C", 0.1667, 0.1667, 0.4791], ["C", 0.3333, 0.5, 0.4791], ["C", 0.5, 0.8333, 0.4791], ["C", 0.5, 0.3333, 0.4791], ["C", 0.6667, 0.6667, 0.4791], ["C", 0.8333, 0.0, 0.4791], ["C", 0.6667, 0.1667, 0.4791], ["C", 0.8333, 0.5, 0.4791], ["C", 0.0, 0.8333, 0.4791], ["C", 0.0, 0.3333, 0.4791], ["Si", 0.1667, 0.6667, 0.4375], ["Si", 0.3333, 0.0, 0.4375], ["Si", 0.1667, 0.1667, 0.4375], ["Si", 0.3333, 0.5, 0.4375], ["Si", 0.5, 0.8333, 0.4375], ["Si", 0.5, 0.3333, 0.4375], ["Si", 0.6667, 0.6667, 0.4375], ["Si", 0.8333, 0.0, 0.4375], ["Si", 0.6667, 0.1667, 0.4375], ["Si", 0.8333, 0.5, 0.4375], ["Si", 0.0, 0.8333, 0.4375], ["Si", 0.0, 0.3333, 0.4375], ["C", 1.0, 0.5, 0.4237], ["C", 0.1667, 0.8333, 0.4237], ["C", 0.0, 0.0, 0.4237], ["C", 0.1667, 0.3333, 0.4237], ["C", 0.3333, 0.6667, 0.4237], ["C", 0.3333, 0.1667, 0.4237], ["C", 0.5, 0.5, 0.4237], ["C", 0.6667, 0.8333, 0.4237], ["C", 0.5, 1.0, 0.4237], ["C", 0.6667, 0.3333, 0.4237], ["C", 0.8333, 0.6667, 0.4237], ["C", 0.8333, 0.1667, 0.4237], ["Si", 1.0, 0.5, 0.382], ["Si", 0.1667, 0.8333, 0.382], ["Si", 0.0, 0.0, 0.382], ["Si", 0.1667, 0.3333, 0.382], ["Si", 0.3333, 0.6667, 0.382], ["Si", 0.3333, 0.1667, 0.382], ["Si", 0.5, 0.5, 0.382], ["Si", 0.6667, 0.8333, 0.382], ["Si", 0.5, 1.0, 0.382], ["Si", 0.6667, 0.3333, 0.382], ["Si", 0.8333, 0.6667, 0.382], ["Si", 0.8333, 0.1667, 0.382], ["C", 0.1667, 0.6667, 0.3681], ["C", 0.3333, 0.0, 0.3681], ["C", 0.1667, 0.1667, 0.3681], ["C", 0.3333, 0.5, 0.3681], ["C", 0.5, 0.8333, 0.3681], ["C", 0.5, 0.3333, 0.3681], ["C", 0.6667, 0.6667, 0.3681], ["C", 0.8333, 0.0, 0.3681], ["C", 0.6667, 0.1667, 0.3681], ["C", 0.8333, 0.5, 0.3681], ["C", 0.0, 0.8333, 0.3681], ["C", 0.0, 0.3333, 0.3681], ["H", 0.1667, 0.6667, 0.3445], ["H", 0.3333, 0.0, 0.3445], ["H", 0.1667, 0.1667, 0.3445], ["H", 0.3333, 0.5, 0.3445], ["H", 0.5, 0.8333, 0.3445], ["H", 0.5, 0.3333, 0.3445], ["H", 0.6667, 0.6667, 0.3445], ["H", 0.8333, 0.0, 0.3445], ["H", 0.6667, 0.1667, 0.3445], ["H", 0.8333, 0.5, 0.3445], ["H", 0.0, 0.8333, 0.3445], ["H", 0.0, 0.3333, 0.3445], ["Si", 0.9948, 0.4962, 0.0002], ["Si", 0.1645, 0.8347, 0.0002], ["Si", 0.0014, 0.0, 0.0008], ["Si", 0.1666, 0.3349, 0.9974], ["Si", 0.3336, 0.668, 0.0016], ["Si", 0.3308, 0.1651, 0.0012], ["Si", 0.4992, 0.5006, 0.9978], ["Si", 0.6603, 0.8311, 0.0002], ["Si", 0.4999, 0.0005, 0.0023], ["Si", 0.6673, 0.3335, 0.0008], ["Si", 0.8318, 0.6685, 0.9985], ["Si", 0.8331, 0.1674, 0.0019], ["C", 0.1632, 0.6657, 0.0124], ["C", 0.332, 0.9994, 0.0144], ["C", 0.1658, 0.1687, 0.0138], ["C", 0.3325, 0.4998, 0.0129], ["C", 0.4987, 0.8337, 0.0156], ["C", 0.4991, 0.333, 0.0125], ["C", 0.6644, 0.6669, 0.013], ["C", 0.8317, 0.998, 0.0124], ["C", 0.6662, 0.167, 0.0149], ["C", 0.832, 0.5014, 0.0138], ["C", 0.9992, 0.8334, 0.0141], ["C", 0.0009, 0.3336, 0.0141], ["Si", 0.1656, 0.6663, 0.0554], ["Si", 0.3328, 0.9999, 0.056], ["Si", 0.1665, 0.1675, 0.0555], ["Si", 0.3333, 0.4997, 0.055], ["Si", 0.5, 0.8329, 0.0565], ["Si", 0.4999, 0.3336, 0.0552], ["Si", 0.6659, 0.6665, 0.055], ["Si", 0.8331, 0.9993, 0.0555], ["Si", 0.6667, 0.1671, 0.0563], ["Si", 0.8331, 0.5005, 0.0555], ["Si", 0.9998, 0.8332, 0.0556], ["Si", 0.0007, 0.3337, 0.0556], ["C", 0.1667, 0.5, 0.0692], ["C", 0.3333, 0.8333, 0.0692], ["C", 0.1667, 1.0, 0.0692], ["C", 0.3333, 0.3333, 0.0692], ["C", 0.5, 0.6667, 0.0692], ["C", 0.5, 0.1667, 0.0692], ["C", 0.6667, 0.5, 0.0692], ["C", 0.8333, 0.8333, 0.0692], ["C", 0.6667, 1.0, 0.0692], ["C", 0.8333, 0.3333, 0.0692], ["C", 0.0, 0.6667, 0.0692], ["C", 0.0, 0.1667, 0.0692], ["Si", 0.1667, 0.5, 0.111], ["Si", 0.3333, 0.8333, 0.111], ["Si", 0.1667, 1.0, 0.111], ["Si", 0.3333, 0.3333, 0.111], ["Si", 0.5, 0.6667, 0.111], ["Si", 0.5, 0.1667, 0.111], ["Si", 0.6667, 0.5, 0.111], ["Si", 0.8333, 0.8333, 0.111], ["Si", 0.6667, 1.0, 0.111], ["Si", 0.8333, 0.3333, 0.111], ["Si", 0.0, 0.6667, 0.111], ["Si", 0.0, 0.1667, 0.111], ["C", 0.1667, 0.6667, 0.1249], ["C", 0.3333, 0.0, 0.1249], ["C", 0.1667, 0.1667, 0.1249], ["C", 0.3333, 0.5, 0.1249], ["C", 0.5, 0.8333, 0.1249], ["C", 0.5, 0.3333, 0.1249], ["C", 0.6667, 0.6667, 0.1249], ["C", 0.8333, 0.0, 0.1249], ["C", 0.6667, 0.1667, 0.1249], ["C", 0.8333, 0.5, 0.1249], ["C", 0.0, 0.8333, 0.1249], ["C", 0.0, 0.3333, 0.1249], ["Si", 0.1667, 0.6667, 0.1665], ["Si", 0.3333, 0.0, 0.1665], ["Si", 0.1667, 0.1667, 0.1665], ["Si", 0.3333, 0.5, 0.1665], ["Si", 0.5, 0.8333, 0.1665], ["Si", 0.5, 0.3333, 0.1665], ["Si", 0.6667, 0.6667, 0.1665], ["Si", 0.8333, 0.0, 0.1665], ["Si", 0.6667, 0.1667, 0.1665], ["Si", 0.8333, 0.5, 0.1665], ["Si", 0.0, 0.8333, 0.1665], ["Si", 0.0, 0.3333, 0.1665], ["C", 1.0, 0.5, 0.1802], ["C", 0.1667, 0.8333, 0.1802], ["C", 0.0, 0.0, 0.1802], ["C", 0.1667, 0.3333, 0.1802], ["C", 0.3333, 0.6667, 0.1802], ["C", 0.3333, 0.1667, 0.1802], ["C", 0.5, 0.5, 0.1802], ["C", 0.6667, 0.8333, 0.1802], ["C", 0.5, 1.0, 0.1802], ["C", 0.6667, 0.3333, 0.1802], ["C", 0.8333, 0.6667, 0.1802], ["C", 0.8333, 0.1667, 0.1802], ["Si", 1.0, 0.5, 0.222], ["Si", 0.1667, 0.8333, 0.222], ["Si", 0.0, 0.0, 0.222], ["Si", 0.1667, 0.3333, 0.222], ["Si", 0.3333, 0.6667, 0.222], ["Si", 0.3333, 0.1667, 0.222], ["Si", 0.5, 0.5, 0.222], ["Si", 0.6667, 0.8333, 0.222], ["Si", 0.5, 1.0, 0.222], ["Si", 0.6667, 0.3333, 0.222], ["Si", 0.8333, 0.6667, 0.222], ["Si", 0.8333, 0.1667, 0.222], ["C", 0.1667, 0.6667, 0.2359], ["C", 0.3333, 0.0, 0.2359], ["C", 0.1667, 0.1667, 0.2359], ["C", 0.3333, 0.5, 0.2359], ["C", 0.5, 0.8333, 0.2359], ["C", 0.5, 0.3333, 0.2359], ["C", 0.6667, 0.6667, 0.2359], ["C", 0.8333, 0.0, 0.2359], ["C", 0.6667, 0.1667, 0.2359], ["C", 0.8333, 0.5, 0.2359], ["C", 0.0, 0.8333, 0.2359], ["C", 0.0, 0.3333, 0.2359], ["H", 0.1667, 0.6667, 0.2594], ["H", 0.3333, 0.0, 0.2594], ["H", 0.1667, 0.1667, 0.2594], ["H", 0.3333, 0.5, 0.2594], ["H", 0.5, 0.8333, 0.2594], ["H", 0.5, 0.3333, 0.2594], ["H", 0.6667, 0.6667, 0.2594], ["H", 0.8333, 0.0, 0.2594], ["H", 0.6667, 0.1667, 0.2594], ["H", 0.8333, 0.5, 0.2594], ["H", 0.0, 0.8333, 0.2594], ["H", 0.0, 0.3333, 0.2594], ["O", 0.1422, 0.2569, 0.7977], ["La", 0.9535, 0.1366, 0.918], ["La", 0.8415, 0.8923, 0.8551], ["O", 0.6861, 0.3258, 0.9646], ["O", 0.6113, 0.9634, 0.8191], ["O", 0.6874, 0.8484, 0.6391], ["La", 0.3453, 0.7791, 0.8158], ["O", 0.3182, 0.0041, 0.8038], ["O", 0.589, 0.6789, 0.8553], ["Si", 0.8267, 0.3233, 0.9512], ["O", 0.6313, 0.2468, 0.7532], ["O", 0.8397, 0.6808, 0.6401], ["O", 0.4011, 0.7962, 0.7595], ["O", 0.1563, 0.3301, 0.8992], ["La", 0.2091, 0.5525, 0.9188], ["O", 0.8644, 0.7099, 0.8822], ["O", 0.4402, 0.5664, 0.9043], ["Si", 0.0505, 0.8107, 0.7195], ["Si", 0.7279, 0.6553, 0.7303], ["O", 0.8729, 0.3617, 0.694], ["La", 0.8956, 0.8855, 0.6733], ["O", 0.8998, 0.7777, 0.7365], ["La", 0.3717, 0.1536, 0.843], ["O", 0.8677, 0.1963, 0.7797], ["O", 0.7148, 0.4947, 0.7309], ["O", 0.6194, 0.198, 0.8607], ["O", 0.0702, 0.7094, 0.8256], ["O", 0.0471, 0.5859, 0.8953], ["La", 0.9119, 0.4004, 0.7443], ["Si", 0.0209, 0.1959, 0.7718], ["O", 0.1631, 0.5918, 0.7325], ["O", 0.7642, 0.915, 0.9041], ["O", 0.0041, 0.0395, 0.6381], ["O", 0.3742, 0.3976, 0.8558], ["O", 0.6897, 0.67, 0.6964], ["O", 0.1668, 0.8574, 0.9636], ["O", 0.452, 0.8355, 0.9172], ["O", 0.6322, 0.8329, 0.9636], ["O", 0.5053, 0.4992, 0.6424], ["O", 0.0948, 0.9858, 0.8446], ["La", 0.0767, 0.9129, 0.7947], ["La", 0.6997, 0.679, 0.9229], ["O", 0.3104, 0.1431, 0.9646], ["La", 0.6881, 0.2253, 0.8079], ["O", 0.0818, 0.3027, 0.7432], ["La", 0.1182, 0.8137, 0.8787], ["La", 0.3491, 0.0173, 0.6739], ["O", 0.9653, 0.027, 0.766], ["O", 0.0213, 0.0029, 0.964], ["O", 0.301, 0.6005, 0.8607], ["Si", 0.9971, 0.5472, 0.8111], ["O", 0.974, 0.4702, 0.9636], ["La", 0.3235, 0.3423, 0.6754], ["La", 0.3791, 0.3329, 0.9221], ["O", 0.6645, 0.3066, 0.6396], ["La", 0.7949, 0.4405, 0.8806], ["O", 0.4383, 0.6226, 0.7992], ["La", 0.703, 0.9097, 0.7764], ["La", 0.5246, 0.7596, 0.6786], ["O", 0.1312, 0.5351, 0.7971], ["La", 0.591, 0.9861, 0.8752], ["Si", 0.5576, 0.329, 0.737], ["La", 0.7526, 0.4888, 0.6733], ["O", 0.3399, 0.6753, 0.6412], ["O", 0.1675, 0.8288, 0.7453], ["O", 0.3493, 0.695, 0.9654], ["O", 0.8334, 0.6772, 0.9634], ["O", 0.1666, 0.3363, 0.9617], ["O", 0.8321, 0.294, 0.9171], ["O", 0.5002, 0.273, 0.7028], ["La", 0.783, 0.1663, 0.6631], ["O", 0.9716, 0.4816, 0.6395], ["O", 0.4519, 0.3711, 0.7541], ["Si", 0.2773, 0.7641, 0.7361], ["O", 0.4993, 0.497, 0.9623], ["O", 0.7474, 0.983, 0.6923], ["O", 0.6287, 0.6786, 0.7532], ["O", 0.1682, 0.0241, 0.9157], ["O", 0.3322, 0.1731, 0.6404], ["Si", 0.4895, 0.8436, 0.9508], ["O", 0.832, 0.1817, 0.9655], ["O", 0.34, 0.8223, 0.7027], ["O", 0.8067, 0.8093, 0.8061], ["O", 0.8721, 0.5159, 0.787], ["O", 0.3581, 0.9229, 0.8609], ["O", 0.6084, 0.4314, 0.907], ["O", 0.9062, 0.1384, 0.8651], ["O", 0.5616, 0.3359, 0.8172], ["O", 0.9961, 0.6754, 0.6974], ["La", 0.1082, 0.339, 0.8449], ["O", 0.1625, 0.351, 0.6416], ["Si", 0.1645, 0.9991, 0.9503], ["Si", 0.4298, 0.5628, 0.8678], ["La", 0.3181, 0.501, 0.7575], ["O", 0.1223, 0.961, 0.7012], ["O", 0.1784, 0.8385, 0.6422], ["O", 0.3437, 0.5356, 0.6987], ["La", 0.6069, 0.5602, 0.8071], ["La", 0.1415, 0.5746, 0.6759], ["O", 0.5236, 0.0052, 0.642], ["O", 0.5016, 0.9879, 0.9662], ["O", 0.9167, 0.4167, 0.8356]]}, "structure_after_r2scan": {"lattice_angstrom": [[9.228, 5.328, 0.0], [-9.228, 5.328, 0.0], [0.0, 0.0, 45.376]], "sites_fractional": [["Si", 0.9968, 0.5018, 0.6042], ["Si", 0.1669, 0.8356, 0.6058], ["Si", 0.0028, 0.0106, 0.6038], ["Si", 0.1712, 0.3367, 0.607], ["Si", 0.3351, 0.6682, 0.6054], ["Si", 0.3352, 0.1664, 0.6049], ["Si", 0.5025, 0.5009, 0.6062], ["Si", 0.6683, 0.8319, 0.603], ["Si", 0.5054, 0.9972, 0.6048], ["Si", 0.6674, 0.3307, 0.6031], ["Si", 0.834, 0.6676, 0.6038], ["Si", 0.8354, 0.1687, 0.5926], ["C", 0.1667, 0.6678, 0.5912], ["C", 0.3375, 0.0001, 0.5913], ["C", 0.1709, 0.1716, 0.5907], ["C", 0.3351, 0.5012, 0.5915], ["C", 0.5013, 0.8321, 0.5901], ["C", 0.5011, 0.3337, 0.5909], ["C", 0.667, 0.6656, 0.5901], ["C", 0.8336, 0.0003, 0.5883], ["C", 0.6663, 0.1647, 0.5885], ["C", 0.8325, 0.5003, 0.5895], ["C", 0.0011, 0.8387, 0.5911], ["C", 0.0042, 0.3364, 0.5905], ["Si", 0.1667, 0.6674, 0.5494], ["Si", 0.3338, 0.9994, 0.5493], ["Si", 0.1684, 0.168, 0.5491], ["Si", 0.334, 0.4998, 0.5496], ["Si", 0.4991, 0.8322, 0.5487], ["Si", 0.5, 0.3341, 0.5491], ["Si", 0.6656, 0.6654, 0.5488], ["Si", 0.833, 0.9987, 0.5468], ["Si", 0.665, 0.1658, 0.5469], ["Si", 0.833, 0.5008, 0.5485], ["Si", 0.0008, 0.8346, 0.5492], ["Si", 0.0024, 0.3351, 0.5477], ["C", 0.1667, 0.5, 0.5347], ["C", 0.3333, 0.8333, 0.5347], ["C", 0.1667, 1.0, 0.5347], ["C", 0.3333, 0.3333, 0.5347], ["C", 0.5, 0.6667, 0.5347], ["C", 0.5, 0.1667, 0.5347], ["C", 0.6667, 0.5, 0.5347], ["C", 0.8333, 0.8333, 0.5347], ["C", 0.6667, 1.0, 0.5347], ["C", 0.8333, 0.3333, 0.5347], ["C", 0.0, 0.6667, 0.5347], ["C", 0.0, 0.1667, 0.5347], ["Si", 0.1667, 0.5, 0.493], ["Si", 0.3333, 0.8333, 0.493], ["Si", 0.1667, 1.0, 0.493], ["Si", 0.3333, 0.3333, 0.493], ["Si", 0.5, 0.6667, 0.493], ["Si", 0.5, 0.1667, 0.493], ["Si", 0.6667, 0.5, 0.493], ["Si", 0.8333, 0.8333, 0.493], ["Si", 0.6667, 1.0, 0.493], ["Si", 0.8333, 0.3333, 0.493], ["Si", 0.0, 0.6667, 0.493], ["Si", 0.0, 0.1667, 0.493], ["C", 0.1667, 0.6667, 0.4791], ["C", 0.3333, 0.0, 0.4791], ["C", 0.1667, 0.1667, 0.4791], ["C", 0.3333, 0.5, 0.4791], ["C", 0.5, 0.8333, 0.4791], ["C", 0.5, 0.3333, 0.4791], ["C", 0.6667, 0.6667, 0.4791], ["C", 0.8333, 0.0, 0.4791], ["C", 0.6667, 0.1667, 0.4791], ["C", 0.8333, 0.5, 0.4791], ["C", 0.0, 0.8333, 0.4791], ["C", 0.0, 0.3333, 0.4791], ["Si", 0.1667, 0.6667, 0.4375], ["Si", 0.3333, 0.0, 0.4375], ["Si", 0.1667, 0.1667, 0.4375], ["Si", 0.3333, 0.5, 0.4375], ["Si", 0.5, 0.8333, 0.4375], ["Si", 0.5, 0.3333, 0.4375], ["Si", 0.6667, 0.6667, 0.4375], ["Si", 0.8333, 0.0, 0.4375], ["Si", 0.6667, 0.1667, 0.4375], ["Si", 0.8333, 0.5, 0.4375], ["Si", 0.0, 0.8333, 0.4375], ["Si", 0.0, 0.3333, 0.4375], ["C", 1.0, 0.5, 0.4237], ["C", 0.1667, 0.8333, 0.4237], ["C", 0.0, 0.0, 0.4237], ["C", 0.1667, 0.3333, 0.4237], ["C", 0.3333, 0.6667, 0.4237], ["C", 0.3333, 0.1667, 0.4237], ["C", 0.5, 0.5, 0.4237], ["C", 0.6667, 0.8333, 0.4237], ["C", 0.5, 1.0, 0.4237], ["C", 0.6667, 0.3333, 0.4237], ["C", 0.8333, 0.6667, 0.4237], ["C", 0.8333, 0.1667, 0.4237], ["Si", 1.0, 0.5, 0.382], ["Si", 0.1667, 0.8333, 0.382], ["Si", 0.0, 0.0, 0.382], ["Si", 0.1667, 0.3333, 0.382], ["Si", 0.3333, 0.6667, 0.382], ["Si", 0.3333, 0.1667, 0.382], ["Si", 0.5, 0.5, 0.382], ["Si", 0.6667, 0.8333, 0.382], ["Si", 0.5, 1.0, 0.382], ["Si", 0.6667, 0.3333, 0.382], ["Si", 0.8333, 0.6667, 0.382], ["Si", 0.8333, 0.1667, 0.382], ["C", 0.1667, 0.6667, 0.3681], ["C", 0.3333, 0.0, 0.3681], ["C", 0.1667, 0.1667, 0.3681], ["C", 0.3333, 0.5, 0.3681], ["C", 0.5, 0.8333, 0.3681], ["C", 0.5, 0.3333, 0.3681], ["C", 0.6667, 0.6667, 0.3681], ["C", 0.8333, 0.0, 0.3681], ["C", 0.6667, 0.1667, 0.3681], ["C", 0.8333, 0.5, 0.3681], ["C", 0.0, 0.8333, 0.3681], ["C", 0.0, 0.3333, 0.3681], ["H", 0.1667, 0.6667, 0.3445], ["H", 0.3333, 0.0, 0.3445], ["H", 0.1667, 0.1667, 0.3445], ["H", 0.3333, 0.5, 0.3445], ["H", 0.5, 0.8333, 0.3445], ["H", 0.5, 0.3333, 0.3445], ["H", 0.6667, 0.6667, 0.3445], ["H", 0.8333, 0.0, 0.3445], ["H", 0.6667, 0.1667, 0.3445], ["H", 0.8333, 0.5, 0.3445], ["H", 0.0, 0.8333, 0.3445], ["H", 0.0, 0.3333, 0.3445], ["Si", 0.9937, 0.4941, 0.0003], ["Si", 0.164, 0.8327, 0.0004], ["Si", 0.0012, 0.9984, 0.0006], ["Si", 0.1657, 0.3336, 0.9974], ["Si", 0.3332, 0.6666, 0.0013], ["Si", 0.33, 0.1632, 0.001], ["Si", 0.4988, 0.4984, 0.9975], ["Si", 0.66, 0.8293, 0.0001], ["Si", 0.4991, 0.9987, 0.0021], ["Si", 0.6665, 0.3315, 0.0008], ["Si", 0.8317, 0.6669, 0.9984], ["Si", 0.8323, 0.1654, 0.0022], ["C", 0.1627, 0.6638, 0.0124], ["C", 0.3318, 0.998, 0.0145], ["C", 0.1655, 0.1674, 0.0138], ["C", 0.3324, 0.4989, 0.0128], ["C", 0.4981, 0.8321, 0.0156], ["C", 0.4983, 0.3309, 0.0126], ["C", 0.6641, 0.6652, 0.0129], ["C", 0.8316, 0.9964, 0.0126], ["C", 0.6652, 0.165, 0.0151], ["C", 0.8313, 0.4999, 0.0139], ["C", 0.9987, 0.8319, 0.0142], ["C", 0.0001, 0.332, 0.0143], ["Si", 0.1653, 0.6658, 0.0552], ["Si", 0.3328, 0.9996, 0.0558], ["Si", 0.1665, 0.1673, 0.0553], ["Si", 0.3333, 0.4995, 0.0548], ["Si", 0.4998, 0.8327, 0.0563], ["Si", 0.4997, 0.3331, 0.055], ["Si", 0.6658, 0.6662, 0.0548], ["Si", 0.8331, 0.9989, 0.0553], ["Si", 0.6663, 0.1666, 0.0561], ["Si", 0.8329, 0.5002, 0.0553], ["Si", 0.9996, 0.8329, 0.0555], ["Si", 0.0007, 0.3334, 0.0555], ["C", 0.1667, 0.5, 0.0692], ["C", 0.3333, 0.8333, 0.0692], ["C", 0.1667, 1.0, 0.0692], ["C", 0.3333, 0.3333, 0.0692], ["C", 0.5, 0.6667, 0.0692], ["C", 0.5, 0.1667, 0.0692], ["C", 0.6667, 0.5, 0.0692], ["C", 0.8333, 0.8333, 0.0692], ["C", 0.6667, 1.0, 0.0692], ["C", 0.8333, 0.3333, 0.0692], ["C", 0.0, 0.6667, 0.0692], ["C", 0.0, 0.1667, 0.0692], ["Si", 0.1667, 0.5, 0.111], ["Si", 0.3333, 0.8333, 0.111], ["Si", 0.1667, 1.0, 0.111], ["Si", 0.3333, 0.3333, 0.111], ["Si", 0.5, 0.6667, 0.111], ["Si", 0.5, 0.1667, 0.111], ["Si", 0.6667, 0.5, 0.111], ["Si", 0.8333, 0.8333, 0.111], ["Si", 0.6667, 1.0, 0.111], ["Si", 0.8333, 0.3333, 0.111], ["Si", 0.0, 0.6667, 0.111], ["Si", 0.0, 0.1667, 0.111], ["C", 0.1667, 0.6667, 0.1249], ["C", 0.3333, 0.0, 0.1249], ["C", 0.1667, 0.1667, 0.1249], ["C", 0.3333, 0.5, 0.1249], ["C", 0.5, 0.8333, 0.1249], ["C", 0.5, 0.3333, 0.1249], ["C", 0.6667, 0.6667, 0.1249], ["C", 0.8333, 0.0, 0.1249], ["C", 0.6667, 0.1667, 0.1249], ["C", 0.8333, 0.5, 0.1249], ["C", 0.0, 0.8333, 0.1249], ["C", 0.0, 0.3333, 0.1249], ["Si", 0.1667, 0.6667, 0.1665], ["Si", 0.3333, 0.0, 0.1665], ["Si", 0.1667, 0.1667, 0.1665], ["Si", 0.3333, 0.5, 0.1665], ["Si", 0.5, 0.8333, 0.1665], ["Si", 0.5, 0.3333, 0.1665], ["Si", 0.6667, 0.6667, 0.1665], ["Si", 0.8333, 0.0, 0.1665], ["Si", 0.6667, 0.1667, 0.1665], ["Si", 0.8333, 0.5, 0.1665], ["Si", 0.0, 0.8333, 0.1665], ["Si", 0.0, 0.3333, 0.1665], ["C", 1.0, 0.5, 0.1802], ["C", 0.1667, 0.8333, 0.1802], ["C", 0.0, 0.0, 0.1802], ["C", 0.1667, 0.3333, 0.1802], ["C", 0.3333, 0.6667, 0.1802], ["C", 0.3333, 0.1667, 0.1802], ["C", 0.5, 0.5, 0.1802], ["C", 0.6667, 0.8333, 0.1802], ["C", 0.5, 1.0, 0.1802], ["C", 0.6667, 0.3333, 0.1802], ["C", 0.8333, 0.6667, 0.1802], ["C", 0.8333, 0.1667, 0.1802], ["Si", 1.0, 0.5, 0.222], ["Si", 0.1667, 0.8333, 0.222], ["Si", 0.0, 0.0, 0.222], ["Si", 0.1667, 0.3333, 0.222], ["Si", 0.3333, 0.6667, 0.222], ["Si", 0.3333, 0.1667, 0.222], ["Si", 0.5, 0.5, 0.222], ["Si", 0.6667, 0.8333, 0.222], ["Si", 0.5, 1.0, 0.222], ["Si", 0.6667, 0.3333, 0.222], ["Si", 0.8333, 0.6667, 0.222], ["Si", 0.8333, 0.1667, 0.222], ["C", 0.1667, 0.6667, 0.2359], ["C", 0.3333, 0.0, 0.2359], ["C", 0.1667, 0.1667, 0.2359], ["C", 0.3333, 0.5, 0.2359], ["C", 0.5, 0.8333, 0.2359], ["C", 0.5, 0.3333, 0.2359], ["C", 0.6667, 0.6667, 0.2359], ["C", 0.8333, 0.0, 0.2359], ["C", 0.6667, 0.1667, 0.2359], ["C", 0.8333, 0.5, 0.2359], ["C", 0.0, 0.8333, 0.2359], ["C", 0.0, 0.3333, 0.2359], ["H", 0.1667, 0.6667, 0.2594], ["H", 0.3333, 0.0, 0.2594], ["H", 0.1667, 0.1667, 0.2594], ["H", 0.3333, 0.5, 0.2594], ["H", 0.5, 0.8333, 0.2594], ["H", 0.5, 0.3333, 0.2594], ["H", 0.6667, 0.6667, 0.2594], ["H", 0.8333, 0.0, 0.2594], ["H", 0.6667, 0.1667, 0.2594], ["H", 0.8333, 0.5, 0.2594], ["H", 0.0, 0.8333, 0.2594], ["H", 0.0, 0.3333, 0.2594], ["O", 0.1236, 0.2039, 0.8016], ["La", 0.9496, 0.1284, 0.9188], ["La", 0.8477, 0.8894, 0.8558], ["O", 0.6846, 0.3223, 0.9646], ["O", 0.6033, 0.9507, 0.8172], ["O", 0.6907, 0.8463, 0.6382], ["La", 0.3411, 0.7635, 0.815], ["O", 0.3084, 0.9775, 0.8025], ["O", 0.5767, 0.7004, 0.8585], ["Si", 0.8244, 0.3185, 0.9514], ["O", 0.6254, 0.217, 0.7509], ["O", 0.8352, 0.6648, 0.6395], ["O", 0.4134, 0.7749, 0.7584], ["O", 0.1576, 0.3161, 0.899], ["La", 0.1993, 0.5357, 0.9206], ["O", 0.8529, 0.6856, 0.8789], ["O", 0.434, 0.5599, 0.9062], ["Si", 0.0586, 0.7833, 0.7203], ["Si", 0.7356, 0.6281, 0.7303], ["O", 0.8941, 0.3296, 0.6919], ["La", 0.9171, 0.8625, 0.6717], ["O", 0.9082, 0.7443, 0.7382], ["La", 0.3625, 0.1339, 0.8401], ["O", 0.8652, 0.1729, 0.7797], ["O", 0.718, 0.465, 0.7287], ["O", 0.6102, 0.1892, 0.8579], ["O", 0.0665, 0.6871, 0.8237], ["O", 0.0412, 0.573, 0.8968], ["La", 0.9212, 0.3726, 0.7438], ["Si", 0.0157, 0.1651, 0.7734], ["O", 0.1751, 0.5657, 0.7328], ["O", 0.781, 0.9043, 0.9055], ["O", 0.9872, 0.0396, 0.6386], ["O", 0.3953, 0.4107, 0.8556], ["O", 0.7089, 0.655, 0.6959], ["O", 0.166, 0.8533, 0.9638], ["O", 0.4613, 0.8364, 0.9167], ["O", 0.6317, 0.8298, 0.9636], ["O", 0.5052, 0.5006, 0.6424], ["O", 0.0918, 0.9637, 0.8447], ["La", 0.0656, 0.8877, 0.7938], ["La", 0.6967, 0.668, 0.9231], ["O", 0.3088, 0.1389, 0.9644], ["La", 0.6806, 0.2109, 0.8053], ["O", 0.0923, 0.282, 0.7468], ["La", 0.115, 0.7974, 0.8779], ["La", 0.3537, 0.9923, 0.673], ["O", 0.9537, 0.9977, 0.7643], ["O", 0.0222, 0.0002, 0.9639], ["O", 0.2855, 0.5857, 0.8622], ["Si", 0.9977, 0.5227, 0.8105], ["O", 0.9717, 0.466, 0.9636], ["La", 0.3535, 0.3297, 0.6778], ["La", 0.3779, 0.3235, 0.9218], ["O", 0.6701, 0.3024, 0.6379], ["La", 0.7924, 0.4268, 0.8803], ["O", 0.4492, 0.6089, 0.7989], ["La", 0.6917, 0.8774, 0.7766], ["La", 0.5367, 0.7368, 0.6777], ["O", 0.1343, 0.5061, 0.7994], ["La", 0.5883, 0.9763, 0.8731], ["Si", 0.5617, 0.2976, 0.7311], ["La", 0.7774, 0.4684, 0.6727], ["O", 0.342, 0.6759, 0.6413], ["O", 0.1768, 0.8016, 0.7456], ["O", 0.3483, 0.6935, 0.965], ["O", 0.8346, 0.6747, 0.9634], ["O", 0.1641, 0.3356, 0.9617], ["O", 0.8296, 0.2874, 0.9175], ["O", 0.5319, 0.2434, 0.6961], ["La", 0.8034, 0.1312, 0.6614], ["O", 0.9814, 0.4879, 0.6395], ["O", 0.4299, 0.3271, 0.7379], ["Si", 0.2871, 0.7397, 0.7354], ["O", 0.499, 0.4919, 0.9621], ["O", 0.7633, 0.9633, 0.6917], ["O", 0.6301, 0.6449, 0.7525], ["O", 0.1681, 0.0141, 0.9154], ["O", 0.3314, 0.1624, 0.6408], ["Si", 0.4903, 0.8413, 0.9507], ["O", 0.8299, 0.1778, 0.9659], ["O", 0.348, 0.7976, 0.7019], ["O", 0.802, 0.7895, 0.8079], ["O", 0.8773, 0.4846, 0.7848], ["O", 0.3546, 0.9075, 0.8596], ["O", 0.6053, 0.4216, 0.9064], ["O", 0.8995, 0.1302, 0.8661], ["O", 0.538, 0.3136, 0.8107], ["O", 0.0094, 0.6517, 0.6973], ["La", 0.1039, 0.3261, 0.845], ["O", 0.1677, 0.3451, 0.643], ["Si", 0.1638, 0.9936, 0.9501], ["Si", 0.4239, 0.5654, 0.87], ["La", 0.3349, 0.4802, 0.7565], ["O", 0.1272, 0.9348, 0.7023], ["O", 0.167, 0.8434, 0.6415], ["O", 0.3568, 0.5199, 0.6983], ["La", 0.6021, 0.548, 0.8171], ["La", 0.1511, 0.5373, 0.6764], ["O", 0.5314, 0.0022, 0.6407], ["O", 0.5004, 0.9847, 0.966], ["O", 0.9109, 0.3974, 0.8356]]}, "definitions": "The barrier for holes is the channel's valence edge less the insulator's, and that for electrons is the insulator's conduction edge less the channel's. By our own rule, the glass's valence edge passes over one filled level for every 20 anions, which in oxides usually puts it 0.2 to 0.7 eV under the highest, and with nitrogen can put it further. Its conduction edge passes over up to as many empty levels that are spread over fewer than ten atoms.", "run_times": ["r²SCAN and HSE06 on the channel's crystal (8 atoms): 8 s on 16 vCPUs (Intel Xeon).", "melt, quench and vibrations of the glass with PET-MAD, 6 runs (98 atoms): 1,743 to 2,119 s each on 4 vCPUs (AMD EPYC).", "r²SCAN relaxation of the glass in the DFT code, 6 runs (98 atoms): 202 to 848 s each on 16 vCPUs (AMD EPYC, Intel Xeon).", "levels of the glass in the DFT code, once with HSE06 and twice with dielectric-dependent PBE0, 6 runs (98 atoms): 207 to 514 s each on 16 vCPUs (AMD EPYC).", "melt and quench of the insulator on the channel with PET-MAD, 10 runs (270 atoms): 756 to 2,192 s each on 16 vCPUs (AMD EPYC, Intel Xeon).", "r²SCAN relaxation of the stack in the DFT code, 10 runs (366 atoms): 169 to 411 s each on 16 vCPUs (AMD EPYC, Intel Xeon)."]}